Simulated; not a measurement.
{"property": "capture of carriers at a defect's level", "host": "wurtzite ZnO", "formula": "ZnO", "space_group": "P6_3mc", "defect": "N on a site of O next to N on a site of O", "symbol": "N_O–N_O", "level": "(+1/0)", "method": "Every value is calculated by DFT, and not measured, in our plane-wave PAW DFT code. Each is under its method's name: the screened hybrid HSE06; DD-r²SCAN, which is r²SCAN with a share of 1/ε∞ = 0.229 of unscreened exact exchange; the middle-range hybrid HISS; or plain r²SCAN, whose gap is too narrow. The cell has 140 sites, on r²SCAN's lattice, with one mean-value k-point and smooth cutoffs centred on 510 eV (HSE06 and HISS) and 540 eV (DD-r²SCAN and r²SCAN). Each charge's start came from a search of many sites, shapes and spins in r²SCAN and HSE06, on an earlier build. HSE06 relaxed those starts. To find two states that a downhill path joins, one charge's structure is then given the other charge and relaxed. Each method relaxed both states at those spins, and followed each along the line through the minima, with closed shells kept unpolarised. Lower electronic states were searched for at both minima's structures, and not at the other points. The points take a looser SCF tolerance than the default, which moved a test's energy by under 0.2 meV. Where the carrier leaves its orbital on the defect, the difference of the two curves is extended as a straight line. Levels have Kumagai and Oba's correction (Phys. Rev. B 89, 195205), and count from that method's own band edges. The ions beyond the cell are added, as a second vibration that a point charge displaces, to the relaxation energies, Huang–Rhys factors, light, barriers and cross-sections. Cross-sections follow Alkauskas, Yan and Van de Walle (Phys. Rev. B 90, 075202), on each method's anharmonic curves. All take HSE06's electron–phonon coupling with the bands within 26 meV of the edge, uncorrected for the cell's charge, and a point charge's Sommerfeld factor at HSE06's harmonic mean mass. That analysis is by our own code. There is no spin–orbit coupling, dispersion term, vibrational entropy or narrowing of the gap by vibrations.", "lab_check": {"result": "This kind missed most of the marks that were set before it was compared with measurements. Only its levels passed. The figures are HSE06's, mostly for Si, Ge and GaN, and no gate oxide or silicon nitride was checked.", "levels": "Passed in HSE06 and DD-r²SCAN, and missed in the other two. 55 of 57 were found, and missed by 0.13 eV on average (10% of the gap), and by up to 0.67. DD-r²SCAN's missed by 0.13, HISS's by 0.18 and r²SCAN's by 0.28. Differences within a host missed by 0.14 eV, which is 90% of their mean size, though those over 0.2 eV had the right sign in 93% of pairs. The only three in oxides (Ga₂O₃ and ZnO) were all about 0.4 eV too shallow (34 to 71% of their depth). HSE06's gaps of GaN and AlN are 8% too narrow, and the other hybrids' 5 to 16% too wide. Oxides' gaps may be further off.", "relaxation_energies": "Missed. 20 were too large by 0.17 eV on average (53% of the measured mean), as an offset and not a factor, and the other hybrids' were larger still. In GaN about 0.07 eV of that comes from how the measured ones are defined. Changes within a host were good to 28%, and those over 0.1 eV had the right sign in 96% of pairs. Ten phonon energies were 37% too low, largely as they leave out the ions beyond the cell.", "light": "Missed. All 16 energies were too low, by 0.45 eV on average (17%; DD-r²SCAN's missed by 12% and HISS's by 11%) and by up to 1.3 in ZnO, though changes over 0.2 eV within a host all had the right sign. Ten widths in GaN were within 11% on average, but their order was unreliable.", "cross_sections": "Missed badly. 30 of 44 got a value. The 16 that release under three times their relaxation energy were off by a median factor of 10, and by up to 10⁵. The other 14 were off by a median factor of about 6,000, and by up to 10¹⁰ or more, nearly all too low, as were all 7 at attractive centres.", "barriers": "Missed. The cross-sections' own had a value for only 11, which missed by 0.02 eV on average, or as much as their size. Of the 16 classical barriers on the curves, 8 were under 0.1 eV, and the rest were 0.12 to 2.3 eV. So a high barrier or a small cross-section here doesn't show that the real capture is slow."}, "known_error": "A random sample, of 69 levels of 25 defects, was repeated in HSE06 in a cell about twice as large, at one k-point. In gaps over 2 eV the levels moved by 0.3% of the gap on average, the relaxation energies by 1.5% of their mean and the barriers by 5% of theirs. In narrower gaps those were 1.3%, 7% and 27%, the last mostly in a few cases. Cross-sections typically moved under twofold, but at worst by over 10⁵ (in Ge). By the later, fuller set of those repeats, about one in nine distances between the minima, and one in seven Huang–Rhys factors, moved by 10% or more. Searching 26 crossings in all coordinates changed their barriers by about 20% of their mean, and lowered 5 by over 0.1 eV. In a small cell, VASP's HSE06 repeated 172 sums of the two relaxation energies to 0.3% of their mean in the wider gaps, and to 0.5% in the narrower. In one more it ended in another electronic state, and was 55% higher. A barrier that rests on an extended curve is rough. Searching 61 defects again, with three times the random moves, found a lower state at 7 of their 183 stable charges (4%).", "definitions": "Q is the mass-weighted distance along the straight line from the higher charge's minimum (x = 0) to the lower's (x = 1). A charge's relaxation energy is its energy at the other's structure above its own minimum. Its phonon energy is from the cell's curvature along Q about that minimum, and its Huang–Rhys factor counts the phonons in its relaxation. A barrier on the curves is the least classical energy at which the two states meet, with the carrier at its band's edge. Tunnelling or a crossing off the line can make a real activation energy far lower, and a repulsive centre's field adds to it. Marcus's is (released − λ)²/4λ, for the mean relaxation energy λ, where the two are within twofold. A capture is inverted if it releases more than the final charge's relaxation energy. Light's energies are vertical ones, between the level and that band's edge. They're given where they lie in the gap and both charges keep the carrier on the defect, and don't show that it glows. A width is at half height, for a Gaussian. It takes one vibration along the line for all those in the cell, and so is narrower than they would give wherever soft and stiff ones both take part. A cross-section is for direct capture by many phonons alone, into one final structure, and is the coefficient over √(3kT/m), with the density-of-states mass. It leaves out capture through excited or hydrogen-like states, other vibrations, Auger capture and light, so a real one can be far larger. The carrier is taken to be in its band, though many oxides trap holes by themselves. A host's atom between the sites, with an empty site beside it, has sometimes just swung aside by about 1 Å, with its bonds whole. A small v is a vacancy.", "notes_with_values_in_HSE06_unless_they_name_another_method": ["Some of these results are doubtful; see the notes after them."], "band_gap_eV": {"HSE06": 2.54, "DD-r²SCAN": 3.35, "HISS": 3.46, "r²SCAN": 1.26}, "level_above_valence_band_eV": {"HSE06": 0.36, "DD-r²SCAN": 0.81, "HISS": 0.94, "r²SCAN": -0.1}, "distance_between_the_minima_u½Å": {"HSE06": 2.53, "DD-r²SCAN": 3.07, "HISS": 4.1, "r²SCAN": 1.16}, "longest_move_of_an_atom_Å": {"HSE06": 0.13, "DD-r²SCAN": 0.19, "HISS": 0.3, "r²SCAN": 0.06}, "part_of_each_relaxation_energy_from_ions_beyond_the_cell_eV": 0.21, "states": [{"charge": 1, "net_spin_μB": 1, "structure_in_HSE06": "One N lies on a 4-fold site of O, with 4 Zn at 1.99 to 2.17 Å. One N lies on a 4-fold site of O, with 4 Zn at 1.94 to 2.08 Å. Those two atoms are 3.05 Å apart."}, {"charge": 0, "net_spin_μB": 2, "structure_in_HSE06": "One N lies on a 4-fold site of O, with 4 Zn at 1.96 to 2.07 Å. One N lies on a 4-fold site of O, with 4 Zn at 1.94 to 2.00 Å. Those two atoms are 3.07 Å apart."}], "electron_capture": {"reaction": "N_O–N_O(+1) + e⁻ → N_O–N_O(0)", "centre": "attractive", "energy_released_eV": {"HSE06": 2.18, "DD-r²SCAN": 2.54, "HISS": 2.52, "r²SCAN": 1.36}}, "hole_capture": {"reaction": "N_O–N_O(0) + h⁺ → N_O–N_O(+1)", "centre": "neutral", "energy_released_eV": {"HSE06": 0.36, "DD-r²SCAN": 0.81, "HISS": 0.94, "r²SCAN": -0.1}}, "agreement_between_methods": {"the_level_lies": {"in the gap's lower half": "HSE06, DD-r²SCAN and HISS", "outside the gap": "r²SCAN"}}, "atoms_in_HSE06": {"bonds_and_near_distances_that_change_most_Å_from_+1_to_0": ["Zn5–N2 2.085 → 1.943", "Zn7–N1 2.173 → 2.073", "Zn1–N1 2.052 → 1.959", "Zn1–N2 1.937 → 2.001", "Zn6–N1 2.096 → 2.033", "Zn5–O3 1.934 → 1.988"], "columns": "atom | place at x = 0, in Å from the defect's middle | move to x = 1, in Å | moments at x = 0 and 1, in μB | Bader charges likewise", "nearest_atoms": ["N1 | -0.77 -0.40 1.26 | 0.02 0.00 -0.08 | 1.17 0.75 | -0.91 -1.16", "N2 | 0.77 0.40 -1.26 | 0.07 0.09 -0.03 | -0.44 0.56 | -1.15 -1.26", "Zn1 | -0.90 -0.48 -0.79 | 0.04 0.03 0.01 | 0.06 0.11 | 1.25 1.24", "Zn2 | 2.44 -0.43 -0.63 | -0.03 -0.02 -0.04 | -0.04 0.02 | 1.28 1.26", "Zn3 | 0.88 0.46 1.95 | -0.02 0.01 -0.06 | 0.05 0.04 | 1.28 1.27", "Zn4 | 0.77 0.52 -3.28 | -0.03 -0.09 -0.01 | -0.02 0.07 | 1.28 1.28", "Zn5 | 0.84 2.41 -0.69 | -0.03 -0.07 0.02 | -0.09 0.02 | 1.30 1.26", "Zn6 | -2.55 0.49 1.91 | 0.09 -0.07 0.00 | 0.09 0.07 | 1.30 1.28", "Zn7 | -0.83 -2.46 1.96 | -0.02 0.13 -0.01 | 0.09 0.09 | 1.30 1.29", "O1 | 2.42 -2.29 -1.30 | 0.02 -0.05 -0.01 | -0.03 0.00 | -1.29 -1.31", "O2 | -0.80 3.25 -1.32 | -0.02 0.05 0.02 | -0.03 0.00 | -1.29 -1.31", "O3 | 2.44 3.28 -1.33 | -0.02 0.02 0.03 | -0.01 0.01 | -1.30 -1.30"]}, "host_crystal": {"primitive_cell_Å": ["3.2354 0.0000 0.0000", "-1.6177 2.8020 0.0000", "0.0000 0.0000 5.2115"], "supercell_matrix": [[2, 4, -1], [1, -3, -1], [-4, -3, -1]], "nearest_image_Å": 12.4, "means_over_directions_in_r²SCAN": {"optical_permittivity": 4.36, "static_permittivity": 9.08, "mean_longitudinal_optical_phonon_meV": 70}, "masses_of_one_band_and_valley_in_HSE06": {"electron": {"density_of_states": 0.25, "harmonic_mean": 0.25}, "hole": {"density_of_states": 1.7, "harmonic_mean": 0.7}}}, "notes_on_the_results": {"notes_with_values_in_HSE06_unless_they_name_another_method": ["This N_O–N_O(+1) lies 2.07 eV above the lowest that was found at that charge, and so is metastable. The level between the two charges' lowest states is at 2.43 eV from the valence band's edge.", "N_O–N_O(+1) is never the lowest charge (a negative U), by at least 0.02 eV: +2 and -1 are equal at 1.81 eV from the valence band's edge.", "N_O–N_O(+1) has opposed moments, and may be a broken-symmetry stand-in for its true spin state.", "N_O–N_O(0) is never the lowest charge (a negative U), by at least 0.64 eV: +2 and -1 are equal at 1.81 eV from the valence band's edge.", "In HSE06, DD-r²SCAN, HISS and r²SCAN the carrier couldn't be followed, since in HSE06 another atom's moment also reverses between the two states, so there are no curves.", "In HISS an atom ended over 0.25 Å from its start, so the values are for another structure than HSE06's.", "In r²SCAN the level lies outside the gap, so one of the two charges would give up its carrier to a band."]}, "run_times": ["HSE06 relaxation and search for lower electronic states in our DFT code, 4 runs (140 atoms): 31 to 68 s each on one H100.", "HSE06 in our DFT code: both charges' relaxations, the points of both curves, and the searches for lower electronic states (140 atoms): 325 s on one H100.", "HSE06 relaxation of the perfect supercell, and band edges in the primitive cell, in our DFT code (140 atoms): 13 s on one H200.", "HSE06 electron–phonon couplings with the band edges in our DFT code (140 atoms): 161 s on one H100.", "DD-r²SCAN in our DFT code: both charges' relaxations, the points of both curves, and the searches for lower electronic states (140 atoms): 394 s on one H100.", "DD-r²SCAN relaxation of the perfect supercell, and band edges in the primitive cell, in our DFT code (140 atoms): 17 s on one H200.", "HISS in our DFT code: both charges' relaxations, the points of both curves, and the searches for lower electronic states (140 atoms): 423 s on one H100.", "HISS relaxation of the perfect supercell, and band edges in the primitive cell, in our DFT code (140 atoms): 26 s on one H200.", "r²SCAN in our DFT code: both charges' relaxations, the points of both curves, and the searches for lower electronic states (140 atoms): 1,125 s on 32 vCPUs (Intel Xeon 6975P-C).", "r²SCAN relaxation of the perfect supercell, and band edges in the primitive cell, in our DFT code (140 atoms): 12 s on 32 vCPUs (AMD EPYC)."]}